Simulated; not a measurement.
{"formula": "MnCo5", "space_group": "P-62m", "property": "magnetocrystalline anisotropy and orbital moments", "method": {"name": "r²SCAN with spin–orbit coupling, in the projected form, by second variation, summed by tetrahedra, without the spins' canting", "program": "dft", "known_error": "On 20 ferromagnetic metals in our tests, given their measured structures and orders, it had the measured easy direction for 16 and the anisotropy constant within a factor of two for 10, but another order can reverse its sign. r²SCAN has no unique form for spins that can tilt. On 60 random magnets with small cells, in the DFT code but with smearing, older PAW data and coarser k-meshes, the spin–orbit part in its multicollinear form, which we trust less, differed from the projected form's by a median of 21%, and had the other sign for 6."}, "notes": ["Spin–orbit coupling is added to the collinear state by second variation. In r²SCAN the spin moments within atomic spheres are Mn 3.40, Co1 1.91, Co2 1.98 μB. The magnetic atoms are taken to be those of Mn, Co1 and Co2.", "The anisotropy is for 0 K, and includes the dipolar energy. We haven't tested the orbital moments against measurements.", "An element's sites are numbered as they come in the structure.", "The remaining notes are on the crystal's structure and ground state.", "r²SCAN puts the magnetic metals Cr, Fe and Co too low in energy beside many of their compounds, so one that has been made can seem unstable, most of all where that element is among its competing phases.", "r²SCAN can give a metal moments that are too large, or that the real one lacks, and can choose the wrong order."], "structure": {"cell": {"a": 4.308, "c": 4.198}, "sites": [["Mn", "1a", 0, 0, 0], ["Co", "2c", "1/3", "2/3", 0], ["Co", "3g", 0.336, 0, 0.5]], "relaxed_in": "r²SCAN", "starting_structure": "a calculated one from the Alexandria database"}, "values": {"anisotropy_constant_MJ_per_m3": -0.79, "anisotropy_energy_meV_per_magnetic_atom": -0.055, "easy_plane_at_right_angles_to": "c", "direction_is_clear_of_the_k_point_error": true, "field_that_turns_it_out_of_the_plane_T": 0.91, "spin_magnetisation_T": 2.17, "orbital_moments_μB": {"spins along c": {"Mn": 0.019, "Co1": 0.089, "Co2": 0.076}, "spins along a": {"Mn": 0.019, "Co1": 0.081, "Co2": 0.09}}}, "ground_state": {"method": "r²SCAN", "program": "dft", "energy_above_hull_meV_per_atom": 160, "magnetic_order": "ferromagnetic"}, "notes_on_the_results": {"notes": ["The spins lie in the plane at right angles to c. Along c they cost 0.055 meV per magnetic atom more, so K = −0.79 MJ/m³, to within about 0.04 from the k-points and how they are summed.", "In meV per magnetic atom, the energy along a less that along c is made of −0.051 from spin–orbit coupling in second variation with smearing, −0.002 from removing the smearing and −0.002 from the dipolar fields between the atoms (without a sample's shape). Half the change in each element's spin–orbit energy is Mn +0.001, Co −0.054. That splits what two elements cause together equally between them, and would add up to the first part if second order were exact.", "Orbital moments are means over a site's atoms, projected on orthogonalised (Löwdin) atomic orbitals, in second variation, and positive where parallel to the atom's spin.", "As a magnet it has no easy axis, and so no magnetic hardness.", "The dipolar part is summed over the spin density of the run without spin–orbit coupling. It leaves out each atom's field on itself, taking an atom to be all the points that lie nearest to it. With touching spheres as the atoms, it would be −0.003 meV per magnetic atom, in place of −0.002.", "In its projected form, r²SCAN sees the spin density only along the direction that is being tested, so a tilt of the spins away from that direction has no exchange field. Symmetry lets the spins cant when they lie along some of these directions. The projected form leaves out the energy of that canting, which can exceed the whole anisotropy, and reverse its sign.", "The finest k-mesh has 5,832 points. The directions' energies are summed on it by tetrahedra, which have no smearing but converge more slowly with the k-mesh. The density, the spin and orbital moments and the elements' shares have a Gaussian smearing of 0.1 eV. The PAW data and the cutoff, of 561 eV, are the defaults of the DFT code."]}, "run_times": {"this_property": ["r²SCAN single point (6 atoms, 9×9×9 k-mesh, spin-polarised): 47 s on 4 vCPUs (Intel Xeon).", "NumPy and SciPy, dipolar sum over the spin density: 6 s on 4 vCPUs (Intel Xeon).", "r²SCAN single point with force-theorem magnetic anisotropy, continued from the converged state (6 atoms, 9×9×9 k-mesh, 18×18×18 k-mesh for the non-self-consistent bands, spin-polarised): 6.3 min on 4 vCPUs (Intel Xeon).", "Together these used 29 vCPU-minutes."]}}